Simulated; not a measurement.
{"formula": "HfNi7As2", "space_group": "I4/mmm", "property": "orbital make-up of the electronic states", "method": {"name": "r²SCAN, with Löwdin's projections of the states", "program": "our DFT code", "known_error": "In our tests on 61 crystals, our DFT code and VASP agreed within 0.05 eV on a centre and 1 point on a share nine times in ten, but another choice of orbitals often changes a share by 10 to 60% of itself, and typically moves a centre by 0.1 eV, or by 0.3 for an early metal's d and 0.7 for a metal's p."}, "notes": ["Our DFT code projects the states on free atoms' orbitals, made orthogonal by Löwdin's method, and our own script averages over energy, so counts and shares are approximate.", "A shell's centre is the mean energy of the middle 80% of its filled states, over all its element's atoms, and its marks are the means around their 10% and 90% points. Its count includes its share of the bonds, so a formally empty shell has one too.", "Energies are from the Fermi level, and states are counted down to −12 eV, or −17 for Hf 5d, As 4s and As 4p. A shell may have gaps between its marks, so its centre is a mean and needn't be a level. Weight in a distant band can pull a mark far out, and the centre too.", "Densities of states are of both spins, and are converged to about 5%, except beside narrow peaks and in dips. Those at the Fermi level are averaged over about 0.1 eV, so beside a steep edge they take in its tail.", "The rest of the states lies in shells that aren't named, such as most elements' outer s, or in no orbital, as between the atoms. Most metals' empty p shells aren't projected on, so their neighbours' counts and shares take in part of that weight.", "These states are calculated without spin–orbit coupling, which would split Hf 5d."], "caution": "The crystal's structure or ground state is in some doubt; see the notes after the results.", "structure": {"cell": {"a": 3.707, "c": 18.946}, "sites": [["Hf", "2a", 0, 0, 0], ["Ni", "2b", 0, 0, 0.5], ["Ni", "4d", 0, 0.5, 0.25], ["Ni", "8g", 0, 0.5, 0.0981], ["As", "4e", 0, 0, 0.3259]], "relaxed_in": "r²SCAN", "starting_structure": "a calculated one from the Alexandria database"}, "values": {"filled_shells": {"Hf 5d": {"electrons_per_atom": 3.2, "centre_eV": -3.32, "lower_mark_eV": -5.2, "upper_mark_eV": -1.4}, "Ni 3d": {"electrons_per_atom": 8.9, "centre_eV": -2.28, "lower_mark_eV": -4.0, "upper_mark_eV": -1.1}, "As 4s": {"electrons_per_atom": 1.6, "centre_eV": -12.78, "lower_mark_eV": -13.6, "upper_mark_eV": -7.7}, "As 4p": {"electrons_per_atom": 3.9, "centre_eV": -5.27, "lower_mark_eV": -7.0, "upper_mark_eV": -1.9}}, "states_at_the_fermi_level_per_eV_per_atom": 0.38, "mean_states_per_eV_per_atom_in_ranges_from_the_fermi_level": {"−1.5 to 0 eV": 0.89, "−0.3 to 0 eV": 0.41, "0 to 0.3 eV": 0.41, "0 to 1.5 eV": 0.54}, "shares_at_the_fermi_level_percent": {"Ni 3d": 64, "As 4p": 18, "Hf 5d": 5, "As 4s": 1, "the rest": 11}, "states_at_the_fermi_level_per_eV_per_atom_of_its_element": {"Hf 5d": 0.2, "Ni 3d": 0.34, "As 4s": 0.025, "As 4p": 0.34}}, "ground_state": {"method": "r²SCAN", "program": "our DFT code", "energy_above_hull_meV_per_atom": 47, "magnetic_order": "ferromagnetic", "kind_of_order_is_decided_in_this_method": false}, "notes_on_the_results": {"notes": ["Within 1.5 eV of the Fermi level the density of states, per eV and atom and averaged over about 0.1 eV, is highest (2.94) at the lower end of that range. Within 1.5 eV of the Fermi level it is lowest (0.37) at −0.05 eV.", "The remaining notes are on the crystal's structure and ground state.", "The magnetic order is undecided, since the lowest states are too close to rank with confidence. DFT often gives a metal weak moments that the real one lacks, so this one's may not be real."]}, "run_times": {"this_property": ["Our DFT code, r²SCAN single point with density of states (10 atoms, 10×10×10 k-mesh, 18×18×18 k-mesh for the density of states, spin-polarised): 1.9 min on 16 vCPUs (AMD EPYC)."]}}